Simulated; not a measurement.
{"material": "amorphous La₀.₈Zr₀.₂O₁.₁₆N₀.₂₉ on 4H-SiC", "family": "amorphous insulators on GaN and silicon carbide", "design": {"channel": "4H-SiC", "host": "La", "guest": "Zr", "share": 0.2, "nitrogen": 0.2}, "what": "one periodic stack of partly crystallised La₀.₈Zr₀.₂O₁.₁₆N₀.₂₉ and 4H-SiC(0001), with two interfaces", "formula": "La28Zr7C120H24N12O50Si120", "method": "Quenched from the melt with the learned potential PET-MAD, and partly relaxed in r²SCAN with the channel's inner planes held. The barriers use this stack's line-up, HSE06 edges for the channel, and dielectric-dependent PBE0 edges for the vibrating glass. The channel is two mirrored halves, whose backs are capped with hydrogen and face each other across a gap.", "check_against_measurements": {"summary": "Barriers for holes were compared with 18 photoemission values from three groups, mostly of simple oxides on GaN. A change of insulator within one group's values was 0.63 eV off, against 1.03 eV for predicting no change, but among the metal oxides alone it was hardly better than predicting no change. Barriers for electrons failed the same check (1.6 eV off, no better than no change), and oxynitrides, the interface's own dipole and the other properties are unchecked.", "properties": {"barrier for holes": {"bar": "missed, with an error in a change of 0.63 eV, where 0.5 was allowed and predicting no change gives 1.03", "least_change_taken_as_resolved": "0.65 eV"}}, "failed": {"barrier for electrons": "an error in a change of 1.63 eV, against a bar of 0.50 and 1.60 for predicting no change"}}, "known_limit": "Against 12 measured cases on GaN and SiC, ten of this method's conduction edges were within about 0.8 eV, as often high as low. MgO's was about 3 eV too low, and that of an oxide of Al and Ti 1.5 eV too high. So a change in the barrier for electrons between insulators was no better than predicting none.", "caveats": ["By our own rule, a cell is partly crystallised if its cations' strongest Bragg peak is over half a perfect crystal's. Glassy ones have 0.15 to 0.4 of it, and some lie between.", "The hybrid's gaps of these glasses can miss those of real films by about 2 eV either way. Silica's is 9.9 eV against a measured 8.9 (Afanas'ev and Stesmans, 2000), and MgO's barriers on GaN are 2.3 eV for holes and 0.1 for electrons, against a measured 1.2 and 2.8 (Supardan and colleagues, 2019)."], "caution": "Some of these results are doubtful; see the notes after them.", "quench_ps": 13.8, "partly_crystallised": true, "strongest_bragg_peak_of_the_cations": 0.599, "barriers_ev": {"electrons": 0.75, "holes": -0.335}, "r2scan_gap_at_one_k_point_ev": 0.893, "largest_force_left_ev_angstrom": 0.127, "structure_from_learned_potential": {"lattice_angstrom": [[9.228, 5.328, 0.0], [-9.228, 5.328, 0.0], [0.0, 0.0, 45.956]], "sites_fractional": [["Si", 0.0078, 0.5086, 0.5981], ["Si", 0.1666, 0.844, 0.597], ["Si", 0.9996, 0.0017, 0.5941], ["Si", 0.1683, 0.331, 0.6001], ["Si", 0.3382, 0.6645, 0.5976], ["Si", 0.3376, 0.1717, 0.5959], ["Si", 0.5094, 0.5068, 0.5954], ["Si", 0.671, 0.8384, 0.5971], ["Si", 0.5019, 0.0036, 0.5975], ["Si", 0.6723, 0.3395, 0.597], ["Si", 0.8379, 0.6717, 0.5958], ["Si", 0.8339, 0.1709, 0.596], ["C", 0.1739, 0.6752, 0.5843], ["C", 0.3367, 0.0045, 0.5828], ["C", 0.1696, 0.1697, 0.5829], ["C", 0.335, 0.4981, 0.5836], ["C", 0.5015, 0.8352, 0.5837], ["C", 0.5048, 0.3377, 0.5825], ["C", 0.6716, 0.6731, 0.582], ["C", 0.8344, 0.0045, 0.5821], ["C", 0.6667, 0.1696, 0.5827], ["C", 0.8389, 0.5039, 0.5829], ["C", 0.0014, 0.8364, 0.5813], ["C", 0.0051, 0.3378, 0.5842], ["Si", 0.168, 0.6683, 0.5424], ["Si", 0.334, 0.0005, 0.5417], ["Si", 0.1667, 0.1673, 0.5417], ["Si", 0.3328, 0.4991, 0.5422], ["Si", 0.4998, 0.8335, 0.5422], ["Si", 0.5008, 0.334, 0.5415], ["Si", 0.6674, 0.6679, 0.5414], ["Si", 0.8335, 0.0005, 0.5413], ["Si", 0.6663, 0.1671, 0.5417], ["Si", 0.8343, 0.5003, 0.5419], ["Si", 0.0002, 0.8338, 0.541], ["Si", 0.0014, 0.3344, 0.5425], ["C", 0.1667, 0.5, 0.5279], ["C", 0.3333, 0.8333, 0.5279], ["C", 0.1667, 1.0, 0.5279], ["C", 0.3333, 0.3333, 0.5279], ["C", 0.5, 0.6667, 0.5279], ["C", 0.5, 0.1667, 0.5279], ["C", 0.6667, 0.5, 0.5279], ["C", 0.8333, 0.8333, 0.5279], ["C", 0.6667, 1.0, 0.5279], ["C", 0.8333, 0.3333, 0.5279], ["C", 0.0, 0.6667, 0.5279], ["C", 0.0, 0.1667, 0.5279], ["Si", 0.1667, 0.5, 0.4867], ["Si", 0.3333, 0.8333, 0.4867], ["Si", 0.1667, 1.0, 0.4867], ["Si", 0.3333, 0.3333, 0.4867], ["Si", 0.5, 0.6667, 0.4867], ["Si", 0.5, 0.1667, 0.4867], ["Si", 0.6667, 0.5, 0.4867], ["Si", 0.8333, 0.8333, 0.4867], ["Si", 0.6667, 1.0, 0.4867], ["Si", 0.8333, 0.3333, 0.4867], ["Si", 0.0, 0.6667, 0.4867], ["Si", 0.0, 0.1667, 0.4867], ["C", 0.1667, 0.6667, 0.473], ["C", 0.3333, 0.0, 0.473], ["C", 0.1667, 0.1667, 0.473], ["C", 0.3333, 0.5, 0.473], ["C", 0.5, 0.8333, 0.473], ["C", 0.5, 0.3333, 0.473], ["C", 0.6667, 0.6667, 0.473], ["C", 0.8333, 0.0, 0.473], ["C", 0.6667, 0.1667, 0.473], ["C", 0.8333, 0.5, 0.473], ["C", 0.0, 0.8333, 0.473], ["C", 0.0, 0.3333, 0.473], ["Si", 0.1667, 0.6667, 0.4319], ["Si", 0.3333, 0.0, 0.4319], ["Si", 0.1667, 0.1667, 0.4319], ["Si", 0.3333, 0.5, 0.4319], ["Si", 0.5, 0.8333, 0.4319], ["Si", 0.5, 0.3333, 0.4319], ["Si", 0.6667, 0.6667, 0.4319], ["Si", 0.8333, 0.0, 0.4319], ["Si", 0.6667, 0.1667, 0.4319], ["Si", 0.8333, 0.5, 0.4319], ["Si", 0.0, 0.8333, 0.4319], ["Si", 0.0, 0.3333, 0.4319], ["C", 1.0, 0.5, 0.4184], ["C", 0.1667, 0.8333, 0.4184], ["C", 0.0, 0.0, 0.4184], ["C", 0.1667, 0.3333, 0.4184], ["C", 0.3333, 0.6667, 0.4184], ["C", 0.3333, 0.1667, 0.4184], ["C", 0.5, 0.5, 0.4184], ["C", 0.6667, 0.8333, 0.4184], ["C", 0.5, 1.0, 0.4184], ["C", 0.6667, 0.3333, 0.4184], ["C", 0.8333, 0.6667, 0.4184], ["C", 0.8333, 0.1667, 0.4184], ["Si", 1.0, 0.5, 0.3772], ["Si", 0.1667, 0.8333, 0.3772], ["Si", 0.0, 0.0, 0.3772], ["Si", 0.1667, 0.3333, 0.3772], ["Si", 0.3333, 0.6667, 0.3772], ["Si", 0.3333, 0.1667, 0.3772], ["Si", 0.5, 0.5, 0.3772], ["Si", 0.6667, 0.8333, 0.3772], ["Si", 0.5, 1.0, 0.3772], ["Si", 0.6667, 0.3333, 0.3772], ["Si", 0.8333, 0.6667, 0.3772], ["Si", 0.8333, 0.1667, 0.3772], ["C", 0.1667, 0.6667, 0.3634], ["C", 0.3333, 0.0, 0.3634], ["C", 0.1667, 0.1667, 0.3634], ["C", 0.3333, 0.5, 0.3634], ["C", 0.5, 0.8333, 0.3634], ["C", 0.5, 0.3333, 0.3634], ["C", 0.6667, 0.6667, 0.3634], ["C", 0.8333, 0.0, 0.3634], ["C", 0.6667, 0.1667, 0.3634], ["C", 0.8333, 0.5, 0.3634], ["C", 0.0, 0.8333, 0.3634], ["C", 0.0, 0.3333, 0.3634], ["H", 0.1667, 0.6667, 0.3402], ["H", 0.3333, 0.0, 0.3402], ["H", 0.1667, 0.1667, 0.3402], ["H", 0.3333, 0.5, 0.3402], ["H", 0.5, 0.8333, 0.3402], ["H", 0.5, 0.3333, 0.3402], ["H", 0.6667, 0.6667, 0.3402], ["H", 0.8333, 0.0, 0.3402], ["H", 0.6667, 0.1667, 0.3402], ["H", 0.8333, 0.5, 0.3402], ["H", 0.0, 0.8333, 0.3402], ["H", 0.0, 0.3333, 0.3402], ["Si", 0.9979, 0.4992, 0.0004], ["Si", 0.1651, 0.8309, 0.9947], ["Si", 0.9966, 0.9965, 0.9993], ["Si", 0.1665, 0.3302, 0.0039], ["Si", 0.326, 0.6583, 0.9988], ["Si", 0.3373, 0.1678, 0.0001], ["Si", 0.4987, 0.4979, 0.9998], ["Si", 0.6616, 0.8284, 0.9974], ["Si", 0.4973, 0.9968, 0.9995], ["Si", 0.6666, 0.3328, 0.0038], ["Si", 0.8261, 0.6625, 0.9994], ["Si", 0.8344, 0.1628, 0.9991], ["C", 0.1643, 0.6658, 0.0129], ["C", 0.3309, 0.9974, 0.0128], ["C", 0.166, 0.1625, 0.0139], ["C", 0.3327, 0.4972, 0.0143], ["C", 0.4954, 0.8283, 0.0127], ["C", 0.5003, 0.3335, 0.0147], ["C", 0.6631, 0.6649, 0.0138], ["C", 0.83, 0.9963, 0.0132], ["C", 0.6676, 0.1639, 0.0135], ["C", 0.833, 0.5001, 0.0145], ["C", 0.9979, 0.8297, 0.012], ["C", 0.9981, 0.3311, 0.0139], ["Si", 0.1666, 0.6678, 0.054], ["Si", 0.3321, 0.9985, 0.054], ["Si", 0.1664, 0.1656, 0.055], ["Si", 0.3335, 0.5, 0.0552], ["Si", 0.499, 0.8322, 0.0539], ["Si", 0.5004, 0.3336, 0.0554], ["Si", 0.6663, 0.6671, 0.0545], ["Si", 0.8322, 0.9988, 0.0542], ["Si", 0.6668, 0.1661, 0.0549], ["Si", 0.8333, 0.5005, 0.0553], ["Si", 0.0, 0.8326, 0.0536], ["Si", 0.9999, 0.3329, 0.0551], ["C", 0.1667, 0.5, 0.0684], ["C", 0.3333, 0.8333, 0.0684], ["C", 0.1667, 1.0, 0.0684], ["C", 0.3333, 0.3333, 0.0684], ["C", 0.5, 0.6667, 0.0684], ["C", 0.5, 0.1667, 0.0684], ["C", 0.6667, 0.5, 0.0684], ["C", 0.8333, 0.8333, 0.0684], ["C", 0.6667, 1.0, 0.0684], ["C", 0.8333, 0.3333, 0.0684], ["C", 0.0, 0.6667, 0.0684], ["C", 0.0, 0.1667, 0.0684], ["Si", 0.1667, 0.5, 0.1096], ["Si", 0.3333, 0.8333, 0.1096], ["Si", 0.1667, 1.0, 0.1096], ["Si", 0.3333, 0.3333, 0.1096], ["Si", 0.5, 0.6667, 0.1096], ["Si", 0.5, 0.1667, 0.1096], ["Si", 0.6667, 0.5, 0.1096], ["Si", 0.8333, 0.8333, 0.1096], ["Si", 0.6667, 1.0, 0.1096], ["Si", 0.8333, 0.3333, 0.1096], ["Si", 0.0, 0.6667, 0.1096], ["Si", 0.0, 0.1667, 0.1096], ["C", 0.1667, 0.6667, 0.1233], ["C", 0.3333, 0.0, 0.1233], ["C", 0.1667, 0.1667, 0.1233], ["C", 0.3333, 0.5, 0.1233], ["C", 0.5, 0.8333, 0.1233], ["C", 0.5, 0.3333, 0.1233], ["C", 0.6667, 0.6667, 0.1233], ["C", 0.8333, 0.0, 0.1233], ["C", 0.6667, 0.1667, 0.1233], ["C", 0.8333, 0.5, 0.1233], ["C", 0.0, 0.8333, 0.1233], ["C", 0.0, 0.3333, 0.1233], ["Si", 0.1667, 0.6667, 0.1644], ["Si", 0.3333, 0.0, 0.1644], ["Si", 0.1667, 0.1667, 0.1644], ["Si", 0.3333, 0.5, 0.1644], ["Si", 0.5, 0.8333, 0.1644], ["Si", 0.5, 0.3333, 0.1644], ["Si", 0.6667, 0.6667, 0.1644], ["Si", 0.8333, 0.0, 0.1644], ["Si", 0.6667, 0.1667, 0.1644], ["Si", 0.8333, 0.5, 0.1644], ["Si", 0.0, 0.8333, 0.1644], ["Si", 0.0, 0.3333, 0.1644], ["C", 1.0, 0.5, 0.1779], ["C", 0.1667, 0.8333, 0.1779], ["C", 0.0, 0.0, 0.1779], ["C", 0.1667, 0.3333, 0.1779], ["C", 0.3333, 0.6667, 0.1779], ["C", 0.3333, 0.1667, 0.1779], ["C", 0.5, 0.5, 0.1779], ["C", 0.6667, 0.8333, 0.1779], ["C", 0.5, 1.0, 0.1779], ["C", 0.6667, 0.3333, 0.1779], ["C", 0.8333, 0.6667, 0.1779], ["C", 0.8333, 0.1667, 0.1779], ["Si", 1.0, 0.5, 0.2192], ["Si", 0.1667, 0.8333, 0.2192], ["Si", 0.0, 0.0, 0.2192], ["Si", 0.1667, 0.3333, 0.2192], ["Si", 0.3333, 0.6667, 0.2192], ["Si", 0.3333, 0.1667, 0.2192], ["Si", 0.5, 0.5, 0.2192], ["Si", 0.6667, 0.8333, 0.2192], ["Si", 0.5, 1.0, 0.2192], ["Si", 0.6667, 0.3333, 0.2192], ["Si", 0.8333, 0.6667, 0.2192], ["Si", 0.8333, 0.1667, 0.2192], ["C", 0.1667, 0.6667, 0.2329], ["C", 0.3333, 0.0, 0.2329], ["C", 0.1667, 0.1667, 0.2329], ["C", 0.3333, 0.5, 0.2329], ["C", 0.5, 0.8333, 0.2329], ["C", 0.5, 0.3333, 0.2329], ["C", 0.6667, 0.6667, 0.2329], ["C", 0.8333, 0.0, 0.2329], ["C", 0.6667, 0.1667, 0.2329], ["C", 0.8333, 0.5, 0.2329], ["C", 0.0, 0.8333, 0.2329], ["C", 0.0, 0.3333, 0.2329], ["H", 0.1667, 0.6667, 0.2562], ["H", 0.3333, 0.0, 0.2562], ["H", 0.1667, 0.1667, 0.2562], ["H", 0.3333, 0.5, 0.2562], ["H", 0.5, 0.8333, 0.2562], ["H", 0.5, 0.3333, 0.2562], ["H", 0.6667, 0.6667, 0.2562], ["H", 0.8333, 0.0, 0.2562], ["H", 0.6667, 0.1667, 0.2562], ["H", 0.8333, 0.5, 0.2562], ["H", 0.0, 0.8333, 0.2562], ["H", 0.0, 0.3333, 0.2562], ["La", 0.4259, 0.8137, 0.9295], ["La", 0.7348, 0.3721, 0.7293], ["O", 0.4641, 0.1161, 0.9076], ["O", 0.1711, 0.5424, 0.9001], ["O", 0.9995, 0.0087, 0.9641], ["O", 0.9677, 0.3576, 0.722], ["O", 0.8439, 0.6813, 0.6305], ["La", 0.779, 0.7016, 0.8643], ["N", 0.6612, 0.8229, 0.9605], ["O", 0.6807, 0.0185, 0.9136], ["O", 0.2213, 0.0719, 0.8793], ["O", 0.3904, 0.072, 0.8252], ["O", 0.9067, 0.3864, 0.8], ["N", 0.505, 0.3914, 0.6827], ["N", 0.5334, 0.6931, 0.8234], ["O", 0.3371, 0.1728, 0.6314], ["O", 0.4208, 0.7716, 0.7495], ["O", 0.8705, 0.5884, 0.7525], ["La", 0.6413, 0.2134, 0.7993], ["La", 0.4767, 0.2531, 0.8677], ["O", 0.6296, 0.9999, 0.8099], ["La", 0.1863, 0.5666, 0.7338], ["La", 0.3394, 0.5745, 0.8641], ["O", 0.816, 0.9558, 0.8559], ["O", 0.1672, 0.732, 0.7063], ["La", 0.2811, 0.7952, 0.6625], ["O", 0.3089, 0.6322, 0.964], ["La", 0.9623, 0.6387, 0.9287], ["N", 0.3258, 0.0637, 0.6885], ["O", 0.8254, 0.8081, 0.9141], ["O", 0.6625, 0.499, 0.9045], ["O", 0.0846, 0.0689, 0.7155], ["Zr", 0.0746, 0.3524, 0.8019], ["La", 0.3982, 0.7765, 0.7992], ["La", 0.198, 0.8543, 0.8573], ["O", 0.8686, 0.0862, 0.6828], ["N", 0.7778, 0.7273, 0.6927], ["O", 0.7197, 0.5246, 0.8229], ["La", 0.9315, 0.4404, 0.8642], ["La", 0.4592, 0.9859, 0.7252], ["O", 0.3523, 0.1893, 0.9655], ["N", 0.1758, 0.3191, 0.6385], ["La", 0.8011, 0.9151, 0.8024], ["O", 0.6714, 0.3458, 0.6324], ["La", 0.5869, 0.7166, 0.7188], ["Zr", 0.8288, 0.9816, 0.934], ["Zr", 0.7219, 0.5646, 0.6646], ["O", 0.1557, 0.851, 0.767], ["La", 0.9265, 0.3453, 0.6676], ["La", 0.9865, 0.7936, 0.7234], ["La", 0.2063, 0.0532, 0.7921], ["O", 0.3669, 0.3664, 0.8423], ["La", 0.8961, 0.1111, 0.7341], ["N", 0.0183, 0.1518, 0.788], ["La", 0.9657, 0.6507, 0.7991], ["N", 0.1634, 0.8308, 0.9577], ["O", 0.1741, 0.6589, 0.8259], ["O", 0.5006, 0.0057, 0.6337], ["O", 0.6771, 0.8545, 0.6321], ["O", 0.088, 0.3522, 0.8459], ["La", 0.6601, 0.2222, 0.9362], ["O", 0.3943, 0.823, 0.8749], ["Zr", 0.6294, 0.6271, 0.9335], ["N", 0.9753, 0.6741, 0.877], ["O", 0.2559, 0.4958, 0.78], ["O", 0.3452, 0.6452, 0.6337], ["La", 0.0871, 0.3793, 0.9356], ["O", 0.4949, 0.4935, 0.9648], ["O", 0.7761, 0.863, 0.7517], ["O", 0.5294, 0.5218, 0.631], ["O", 0.6794, 0.1441, 0.75], ["O", 0.8371, 0.492, 0.6864], ["O", 0.313, 0.4999, 0.7], ["O", 0.0255, 0.1494, 0.9121], ["O", 0.6493, 0.1722, 0.6847], ["O", 0.5075, 0.0066, 0.9645], ["La", 0.3286, 0.2626, 0.7214], ["La", 0.1089, 0.053, 0.661], ["N", 0.5196, 0.8601, 0.6907], ["O", 0.6875, 0.2421, 0.8527], ["O", 0.5006, 0.6548, 0.9054], ["La", 0.0561, 0.1247, 0.8617], ["La", 0.2075, 0.0452, 0.9313], ["La", 0.6255, 0.9999, 0.8632], ["O", 0.8424, 0.1658, 0.9635], ["O", 0.9838, 0.4863, 0.9655], ["O", 0.8206, 0.1669, 0.631], ["N", 0.466, 0.273, 0.7615], ["La", 0.5006, 0.4806, 0.8018], ["O", 0.0242, 0.5227, 0.633], ["O", 0.1586, 0.8688, 0.632], ["N", 0.0116, 0.8795, 0.8225], ["Zr", 0.4972, 0.2066, 0.663], ["Zr", 0.6755, 0.9945, 0.6622], ["Zr", 0.3576, 0.4745, 0.6576], ["O", 0.8787, 0.3713, 0.9121], ["O", 0.8033, 0.639, 0.9644]]}, "structure_after_r2scan": {"lattice_angstrom": [[9.228, 5.328, 0.0], [-9.228, 5.328, 0.0], [0.0, 0.0, 45.956]], "sites_fractional": [["Si", 0.0058, 0.5082, 0.5983], ["Si", 0.1666, 0.843, 0.5968], ["Si", 0.9985, 0.0008, 0.5873], ["Si", 0.1655, 0.3316, 0.6002], ["Si", 0.3365, 0.6635, 0.5973], ["Si", 0.3379, 0.17, 0.5959], ["Si", 0.5066, 0.5054, 0.5953], ["Si", 0.6676, 0.8354, 0.597], ["Si", 0.5007, 0.0024, 0.5973], ["Si", 0.6699, 0.3384, 0.597], ["Si", 0.8337, 0.6688, 0.596], ["Si", 0.8322, 0.1723, 0.5962], ["C", 0.172, 0.6743, 0.5842], ["C", 0.3356, 0.0034, 0.5825], ["C", 0.1678, 0.1683, 0.5833], ["C", 0.3329, 0.4968, 0.5834], ["C", 0.5004, 0.8343, 0.5835], ["C", 0.5027, 0.3368, 0.5824], ["C", 0.6697, 0.6719, 0.5819], ["C", 0.833, 0.0039, 0.5824], ["C", 0.6656, 0.169, 0.5826], ["C", 0.8371, 0.5034, 0.583], ["C", 0.9993, 0.8344, 0.5813], ["C", 0.003, 0.3374, 0.5842], ["Si", 0.1682, 0.6684, 0.5425], ["Si", 0.3346, 0.0003, 0.5418], ["Si", 0.1674, 0.1679, 0.541], ["Si", 0.3325, 0.4992, 0.5422], ["Si", 0.4993, 0.8329, 0.5422], ["Si", 0.501, 0.3337, 0.5417], ["Si", 0.6666, 0.6672, 0.5415], ["Si", 0.8323, 0.0003, 0.5407], ["Si", 0.6662, 0.1675, 0.5419], ["Si", 0.8336, 0.4998, 0.5421], ["Si", 0.9997, 0.8324, 0.5403], ["Si", 0.001, 0.3349, 0.5426], ["C", 0.1667, 0.5, 0.5279], ["C", 0.3333, 0.8333, 0.5279], ["C", 0.1667, 1.0, 0.5279], ["C", 0.3333, 0.3333, 0.5279], ["C", 0.5, 0.6667, 0.5279], ["C", 0.5, 0.1667, 0.5279], ["C", 0.6667, 0.5, 0.5279], ["C", 0.8333, 0.8333, 0.5279], ["C", 0.6667, 1.0, 0.5279], ["C", 0.8333, 0.3333, 0.5279], ["C", 0.0, 0.6667, 0.5279], ["C", 0.0, 0.1667, 0.5279], ["Si", 0.1667, 0.5, 0.4867], ["Si", 0.3333, 0.8333, 0.4867], ["Si", 0.1667, 1.0, 0.4867], ["Si", 0.3333, 0.3333, 0.4867], ["Si", 0.5, 0.6667, 0.4867], ["Si", 0.5, 0.1667, 0.4867], ["Si", 0.6667, 0.5, 0.4867], ["Si", 0.8333, 0.8333, 0.4867], ["Si", 0.6667, 1.0, 0.4867], ["Si", 0.8333, 0.3333, 0.4867], ["Si", 0.0, 0.6667, 0.4867], ["Si", 0.0, 0.1667, 0.4867], ["C", 0.1667, 0.6667, 0.473], ["C", 0.3333, 0.0, 0.473], ["C", 0.1667, 0.1667, 0.473], ["C", 0.3333, 0.5, 0.473], ["C", 0.5, 0.8333, 0.473], ["C", 0.5, 0.3333, 0.473], ["C", 0.6667, 0.6667, 0.473], ["C", 0.8333, 0.0, 0.473], ["C", 0.6667, 0.1667, 0.473], ["C", 0.8333, 0.5, 0.473], ["C", 0.0, 0.8333, 0.473], ["C", 0.0, 0.3333, 0.473], ["Si", 0.1667, 0.6667, 0.4319], ["Si", 0.3333, 0.0, 0.4319], ["Si", 0.1667, 0.1667, 0.4319], ["Si", 0.3333, 0.5, 0.4319], ["Si", 0.5, 0.8333, 0.4319], ["Si", 0.5, 0.3333, 0.4319], ["Si", 0.6667, 0.6667, 0.4319], ["Si", 0.8333, 0.0, 0.4319], ["Si", 0.6667, 0.1667, 0.4319], ["Si", 0.8333, 0.5, 0.4319], ["Si", 0.0, 0.8333, 0.4319], ["Si", 0.0, 0.3333, 0.4319], ["C", 1.0, 0.5, 0.4184], ["C", 0.1667, 0.8333, 0.4184], ["C", 0.0, 0.0, 0.4184], ["C", 0.1667, 0.3333, 0.4184], ["C", 0.3333, 0.6667, 0.4184], ["C", 0.3333, 0.1667, 0.4184], ["C", 0.5, 0.5, 0.4184], ["C", 0.6667, 0.8333, 0.4184], ["C", 0.5, 1.0, 0.4184], ["C", 0.6667, 0.3333, 0.4184], ["C", 0.8333, 0.6667, 0.4184], ["C", 0.8333, 0.1667, 0.4184], ["Si", 1.0, 0.5, 0.3772], ["Si", 0.1667, 0.8333, 0.3772], ["Si", 0.0, 0.0, 0.3772], ["Si", 0.1667, 0.3333, 0.3772], ["Si", 0.3333, 0.6667, 0.3772], ["Si", 0.3333, 0.1667, 0.3772], ["Si", 0.5, 0.5, 0.3772], ["Si", 0.6667, 0.8333, 0.3772], ["Si", 0.5, 1.0, 0.3772], ["Si", 0.6667, 0.3333, 0.3772], ["Si", 0.8333, 0.6667, 0.3772], ["Si", 0.8333, 0.1667, 0.3772], ["C", 0.1667, 0.6667, 0.3634], ["C", 0.3333, 0.0, 0.3634], ["C", 0.1667, 0.1667, 0.3634], ["C", 0.3333, 0.5, 0.3634], ["C", 0.5, 0.8333, 0.3634], ["C", 0.5, 0.3333, 0.3634], ["C", 0.6667, 0.6667, 0.3634], ["C", 0.8333, 0.0, 0.3634], ["C", 0.6667, 0.1667, 0.3634], ["C", 0.8333, 0.5, 0.3634], ["C", 0.0, 0.8333, 0.3634], ["C", 0.0, 0.3333, 0.3634], ["H", 0.1667, 0.6667, 0.3402], ["H", 0.3333, 0.0, 0.3402], ["H", 0.1667, 0.1667, 0.3402], ["H", 0.3333, 0.5, 0.3402], ["H", 0.5, 0.8333, 0.3402], ["H", 0.5, 0.3333, 0.3402], ["H", 0.6667, 0.6667, 0.3402], ["H", 0.8333, 0.0, 0.3402], ["H", 0.6667, 0.1667, 0.3402], ["H", 0.8333, 0.5, 0.3402], ["H", 0.0, 0.8333, 0.3402], ["H", 0.0, 0.3333, 0.3402], ["Si", 0.9977, 0.4984, 0.9999], ["Si", 0.1631, 0.8286, 0.9941], ["Si", 0.9949, 0.9946, 0.9991], ["Si", 0.1673, 0.3295, 0.0088], ["Si", 0.3248, 0.6577, 0.999], ["Si", 0.336, 0.1646, 0.9996], ["Si", 0.4995, 0.4981, 0.9999], ["Si", 0.6612, 0.8267, 0.9969], ["Si", 0.4939, 0.9932, 0.9985], ["Si", 0.6663, 0.3324, 0.0088], ["Si", 0.826, 0.6625, 0.9994], ["Si", 0.8343, 0.1602, 0.9984], ["C", 0.1628, 0.6641, 0.0129], ["C", 0.33, 0.9959, 0.0125], ["C", 0.1658, 0.1614, 0.0137], ["C", 0.3333, 0.4967, 0.0147], ["C", 0.4949, 0.8274, 0.0124], ["C", 0.4991, 0.3318, 0.0146], ["C", 0.6629, 0.6638, 0.0139], ["C", 0.8293, 0.9953, 0.0131], ["C", 0.6669, 0.1635, 0.0124], ["C", 0.8331, 0.4992, 0.0147], ["C", 0.9971, 0.829, 0.012], ["C", 0.9985, 0.3298, 0.0133], ["Si", 0.1664, 0.6678, 0.0538], ["Si", 0.3317, 0.9976, 0.0536], ["Si", 0.1661, 0.1644, 0.0554], ["Si", 0.3344, 0.5009, 0.0557], ["Si", 0.4984, 0.8319, 0.0536], ["Si", 0.4998, 0.3333, 0.0558], ["Si", 0.6664, 0.6673, 0.0543], ["Si", 0.8319, 0.998, 0.054], ["Si", 0.6662, 0.1649, 0.0551], ["Si", 0.8342, 0.5016, 0.0557], ["Si", 0.9994, 0.8324, 0.0534], ["Si", 0.9997, 0.3328, 0.0554], ["C", 0.1667, 0.5, 0.0684], ["C", 0.3333, 0.8333, 0.0684], ["C", 0.1667, 1.0, 0.0684], ["C", 0.3333, 0.3333, 0.0684], ["C", 0.5, 0.6667, 0.0684], ["C", 0.5, 0.1667, 0.0684], ["C", 0.6667, 0.5, 0.0684], ["C", 0.8333, 0.8333, 0.0684], ["C", 0.6667, 1.0, 0.0684], ["C", 0.8333, 0.3333, 0.0684], ["C", 0.0, 0.6667, 0.0684], ["C", 0.0, 0.1667, 0.0684], ["Si", 0.1667, 0.5, 0.1096], ["Si", 0.3333, 0.8333, 0.1096], ["Si", 0.1667, 1.0, 0.1096], ["Si", 0.3333, 0.3333, 0.1096], ["Si", 0.5, 0.6667, 0.1096], ["Si", 0.5, 0.1667, 0.1096], ["Si", 0.6667, 0.5, 0.1096], ["Si", 0.8333, 0.8333, 0.1096], ["Si", 0.6667, 1.0, 0.1096], ["Si", 0.8333, 0.3333, 0.1096], ["Si", 0.0, 0.6667, 0.1096], ["Si", 0.0, 0.1667, 0.1096], ["C", 0.1667, 0.6667, 0.1233], ["C", 0.3333, 0.0, 0.1233], ["C", 0.1667, 0.1667, 0.1233], ["C", 0.3333, 0.5, 0.1233], ["C", 0.5, 0.8333, 0.1233], ["C", 0.5, 0.3333, 0.1233], ["C", 0.6667, 0.6667, 0.1233], ["C", 0.8333, 0.0, 0.1233], ["C", 0.6667, 0.1667, 0.1233], ["C", 0.8333, 0.5, 0.1233], ["C", 0.0, 0.8333, 0.1233], ["C", 0.0, 0.3333, 0.1233], ["Si", 0.1667, 0.6667, 0.1644], ["Si", 0.3333, 0.0, 0.1644], ["Si", 0.1667, 0.1667, 0.1644], ["Si", 0.3333, 0.5, 0.1644], ["Si", 0.5, 0.8333, 0.1644], ["Si", 0.5, 0.3333, 0.1644], ["Si", 0.6667, 0.6667, 0.1644], ["Si", 0.8333, 0.0, 0.1644], ["Si", 0.6667, 0.1667, 0.1644], ["Si", 0.8333, 0.5, 0.1644], ["Si", 0.0, 0.8333, 0.1644], ["Si", 0.0, 0.3333, 0.1644], ["C", 1.0, 0.5, 0.1779], ["C", 0.1667, 0.8333, 0.1779], ["C", 0.0, 0.0, 0.1779], ["C", 0.1667, 0.3333, 0.1779], ["C", 0.3333, 0.6667, 0.1779], ["C", 0.3333, 0.1667, 0.1779], ["C", 0.5, 0.5, 0.1779], ["C", 0.6667, 0.8333, 0.1779], ["C", 0.5, 1.0, 0.1779], ["C", 0.6667, 0.3333, 0.1779], ["C", 0.8333, 0.6667, 0.1779], ["C", 0.8333, 0.1667, 0.1779], ["Si", 1.0, 0.5, 0.2192], ["Si", 0.1667, 0.8333, 0.2192], ["Si", 0.0, 0.0, 0.2192], ["Si", 0.1667, 0.3333, 0.2192], ["Si", 0.3333, 0.6667, 0.2192], ["Si", 0.3333, 0.1667, 0.2192], ["Si", 0.5, 0.5, 0.2192], ["Si", 0.6667, 0.8333, 0.2192], ["Si", 0.5, 1.0, 0.2192], ["Si", 0.6667, 0.3333, 0.2192], ["Si", 0.8333, 0.6667, 0.2192], ["Si", 0.8333, 0.1667, 0.2192], ["C", 0.1667, 0.6667, 0.2329], ["C", 0.3333, 0.0, 0.2329], ["C", 0.1667, 0.1667, 0.2329], ["C", 0.3333, 0.5, 0.2329], ["C", 0.5, 0.8333, 0.2329], ["C", 0.5, 0.3333, 0.2329], ["C", 0.6667, 0.6667, 0.2329], ["C", 0.8333, 0.0, 0.2329], ["C", 0.6667, 0.1667, 0.2329], ["C", 0.8333, 0.5, 0.2329], ["C", 0.0, 0.8333, 0.2329], ["C", 0.0, 0.3333, 0.2329], ["H", 0.1667, 0.6667, 0.2562], ["H", 0.3333, 0.0, 0.2562], ["H", 0.1667, 0.1667, 0.2562], ["H", 0.3333, 0.5, 0.2562], ["H", 0.5, 0.8333, 0.2562], ["H", 0.5, 0.3333, 0.2562], ["H", 0.6667, 0.6667, 0.2562], ["H", 0.8333, 0.0, 0.2562], ["H", 0.6667, 0.1667, 0.2562], ["H", 0.8333, 0.5, 0.2562], ["H", 0.0, 0.8333, 0.2562], ["H", 0.0, 0.3333, 0.2562], ["La", 0.4146, 0.7981, 0.9284], ["La", 0.7212, 0.3584, 0.729], ["O", 0.4549, 0.1058, 0.9079], ["O", 0.1913, 0.5628, 0.9056], ["O", 0.0024, 0.0121, 0.9641], ["O", 0.9592, 0.3515, 0.7217], ["O", 0.8415, 0.6815, 0.6306], ["La", 0.7662, 0.6878, 0.8646], ["N", 0.6629, 0.8199, 0.9602], ["O", 0.6809, 0.0125, 0.9129], ["O", 0.2113, 0.0512, 0.8783], ["O", 0.3798, 0.0626, 0.8227], ["O", 0.8981, 0.3725, 0.7988], ["N", 0.4955, 0.3851, 0.6818], ["N", 0.5213, 0.6698, 0.8246], ["O", 0.3351, 0.1711, 0.6311], ["O", 0.4108, 0.7631, 0.7496], ["O", 0.838, 0.5766, 0.7532], ["La", 0.6329, 0.194, 0.798], ["La", 0.4607, 0.2259, 0.865], ["O", 0.6197, 0.9803, 0.8091], ["La", 0.1754, 0.562, 0.734], ["La", 0.3301, 0.5597, 0.8647], ["O", 0.8138, 0.939, 0.8552], ["O", 0.1522, 0.7195, 0.7045], ["La", 0.2734, 0.7866, 0.6622], ["O", 0.3062, 0.6232, 0.9648], ["La", 0.9546, 0.6268, 0.927], ["N", 0.3186, 0.0576, 0.6875], ["O", 0.8295, 0.8045, 0.9147], ["O", 0.6781, 0.4926, 0.9097], ["O", 0.079, 0.0586, 0.7148], ["Zr", 0.0707, 0.345, 0.8027], ["La", 0.3896, 0.7573, 0.7992], ["La", 0.1849, 0.8339, 0.8559], ["O", 0.8618, 0.0843, 0.6827], ["N", 0.7598, 0.7229, 0.6913], ["O", 0.6992, 0.4902, 0.8265], ["La", 0.9046, 0.4228, 0.8608], ["La", 0.4458, 0.9769, 0.7256], ["O", 0.3495, 0.1877, 0.9652], ["N", 0.1709, 0.317, 0.6381], ["La", 0.7976, 0.903, 0.8012], ["O", 0.6677, 0.3442, 0.6323], ["La", 0.5741, 0.7094, 0.7192], ["Zr", 0.8306, 0.9783, 0.9334], ["Zr", 0.7124, 0.5605, 0.664], ["O", 0.1382, 0.8236, 0.7656], ["La", 0.9203, 0.3443, 0.6678], ["La", 0.9609, 0.7729, 0.7225], ["La", 0.1911, 0.0321, 0.7899], ["O", 0.3467, 0.3457, 0.8434], ["La", 0.8868, 0.103, 0.7331], ["N", 0.015, 0.1426, 0.7906], ["La", 0.9534, 0.6356, 0.7978], ["N", 0.1607, 0.8268, 0.9572], ["O", 0.1618, 0.6375, 0.8247], ["O", 0.4974, 0.0036, 0.6334], ["O", 0.6766, 0.854, 0.6318], ["O", 0.076, 0.3436, 0.8472], ["La", 0.6587, 0.2128, 0.9332], ["O", 0.3863, 0.8104, 0.8735], ["Zr", 0.6325, 0.6239, 0.9344], ["N", 0.9641, 0.6586, 0.8754], ["O", 0.2502, 0.4806, 0.7794], ["O", 0.3419, 0.643, 0.6331], ["La", 0.083, 0.3755, 0.9345], ["O", 0.491, 0.4907, 0.9651], ["O", 0.7755, 0.8549, 0.7508], ["O", 0.5247, 0.521, 0.6307], ["O", 0.6712, 0.1261, 0.7493], ["O", 0.8288, 0.4938, 0.6869], ["O", 0.3036, 0.4996, 0.6991], ["O", 0.0275, 0.1447, 0.9118], ["O", 0.6463, 0.1716, 0.684], ["O", 0.5058, 0.0023, 0.9637], ["La", 0.3232, 0.2609, 0.7215], ["La", 0.1105, 0.0447, 0.6633], ["N", 0.5119, 0.8565, 0.6903], ["O", 0.6732, 0.2152, 0.8525], ["O", 0.5109, 0.6489, 0.9038], ["La", 0.0538, 0.1143, 0.86], ["La", 0.2058, 0.0371, 0.9305], ["La", 0.6204, 0.9754, 0.8621], ["O", 0.8432, 0.1634, 0.963], ["O", 0.9729, 0.4765, 0.9654], ["O", 0.8179, 0.1652, 0.631], ["N", 0.4673, 0.26, 0.7583], ["La", 0.489, 0.4602, 0.803], ["O", 0.0228, 0.5222, 0.6332], ["O", 0.154, 0.8674, 0.6315], ["N", 0.0028, 0.8621, 0.8204], ["Zr", 0.4919, 0.2014, 0.6626], ["Zr", 0.6698, 0.9909, 0.6621], ["Zr", 0.3517, 0.4706, 0.6574], ["O", 0.8839, 0.3636, 0.91], ["O", 0.8027, 0.633, 0.9649]]}, "definitions": "The barrier for holes is the channel's valence edge less the insulator's, and that for electrons is the insulator's conduction edge less the channel's. By our own rule, the glass's valence edge passes over one filled level for every 20 anions, which in oxides usually puts it 0.2 to 0.7 eV under the highest, and with nitrogen can put it further. Its conduction edge passes over up to as many empty levels that are spread over fewer than ten atoms.", "notes_on_the_results": {"caveats": ["Half or more of this design's stacks partly crystallised, so its mean barriers aren't those of a wholly amorphous insulator."]}, "run_times": ["r²SCAN and HSE06 on the channel's crystal (8 atoms): 8 s on 16 vCPUs (Intel Xeon).", "melt, quench and vibrations of the glass with PET-MAD, 6 runs (98 atoms): 1,315 to 2,232 s each on 4 vCPUs (AMD EPYC).", "r²SCAN relaxation of the glass in the DFT code, 6 runs (98 atoms): 118 to 573 s each on 16 vCPUs (AMD EPYC, Intel Xeon).", "levels of the glass in the DFT code, once with HSE06 and twice with dielectric-dependent PBE0, 6 runs (98 atoms): 279 to 689 s each on 16 vCPUs (AMD EPYC).", "melt and quench of the insulator on the channel with PET-MAD, 10 runs (265 atoms): 795 to 1,283 s each on 16 vCPUs (AMD EPYC, Intel Xeon).", "r²SCAN relaxation of the stack in the DFT code, 10 runs (361 atoms): 235 to 1,020 s each on 16 vCPUs (AMD EPYC, Intel Xeon)."]}